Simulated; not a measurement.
{"formula": "HfCo3Si2", "space_group": "P6/mmm", "property": "optical response and colour of a metal", "method": {"name": "r²SCAN", "program": "dft", "known_error": "In our tests on 21 metals, its reflectance near 633 nm missed the measured one by 4 percentage points in the median, but by 19 to 28 in copper, TiN and AuAl₂, and in an earlier test by 38 in VN."}, "notes": ["The spectrum is that of independent particles, without local fields or spin–orbit coupling. The free electrons' damping isn't calculated, but taken as 0.1 eV. The transitions between bands are smeared by 0.1 eV, and their lifetimes, which would smooth peaks and dips, are left out.", "A reflectance is a flat surface's at normal incidence, and the colour is that of its mirror reflection in daylight. They and ε are means over polarisations. The film is free-standing and has that mean ε, and the sunlight is AM1.5G. The sphere is far smaller than the wavelength, and a value for a range is a mean over photon energy. The dip is the lowest clear local minimum from 390 to 750 nm, and its place is only rough.", "The lowest plasmon is taken as the first energy at which ε₁ rises through zero with an ε₂ under 2, or under 5 if that zero is sharp. The strongest peak of energy loss can lie far higher. Over 8 eV ε₁ often grazes zero, so the plasmon can be many eV wide, and another zero could have counted. Its energy hasn't been tested against measurement.", "The remaining notes are on the crystal's structure and ground state.", "r²SCAN puts the magnetic metals Cr, Fe and Co too low in energy beside many of their compounds, so one that has been made can seem unstable, most of all where that element is among its competing phases."], "structure": {"cell": {"a": 4.938, "c": 3.527}, "sites": [["Hf", "1a", 0, 0, 0], ["Co", "3g", 0.5, 0, 0.5], ["Si", "2c", "1/3", "2/3", 0]], "relaxed_in": "r²SCAN", "starting_structure": "a calculated one from the Alexandria database"}, "values": {"unscreened_plasma_energy_of_free_electrons_eV": 4.95, "least_unscreened_plasma_energy_over_polarisations_eV": 2.88, "polarisation_of_plasmon_and_onset": "along c", "lowest_plasmon_eV": 20.88, "interband_onset_eV": null, "reflectance_percent": {"450 nm": 52, "550 nm": 50, "633 nm": 47, "650 nm": 45}, "permittivity_at_633_nm": {"ε1": 5.1, "ε2": 18}, "dip_in_reflectance": {"wavelength_nm": 670, "reflectance_percent": 44}, "interband_ε2": {"0.5 eV": 16, "0.75 eV": 20, "1 eV": 29, "1.25 eV": 34, "1.5 eV": 23, "2 eV": 19, "3 eV": 12, "5 eV": 8.8}, "colour_CIELAB": {"L*": 76, "a*": 1, "b*": -1, "C*": 2}, "sunlight_absorbed_by_an_opaque_piece_percent": 43, "daylight_through_a_10_nm_film_percent": 26, "width_of_hyperbolic_range_eV": 0.25, "absorption_of_a_small_sphere_in_water_um2_per_um3": {"400 to 700 nm": 15, "700 to 1350 nm": 5.6}, "mean_interband_ε2_from_800_to_2500_nm": 26}, "ground_state": {"method": "r²SCAN", "program": "dft", "energy_above_hull_meV_per_atom": 42, "magnetic_order": "none"}, "notes_on_the_results": {"notes": ["The free electrons' plasma energy is 4.95 eV (2.9 across c and 7.5 along c). The plasmon is given for light polarised along c, where the crystal conducts best. That polarisation's ε₁ first rises through zero at 1.78 eV, but with an ε₂ of 19 that is too damped to count as a plasmon. The lowest zero that is sharp, or has little loss, is the plasmon at 20.88 eV.", "Up to 8 eV, the mean ε₂ of the transitions between bands has local peaks of 35 at 1.2 eV, 20 at 2.1 eV and 9.8 at 4.8 eV. For light polarised along c, the ε₂ of the transitions between bands is already over 1 at 0.3 eV, the lowest energy that is looked at, so no onset is given. A clear window, in which it stays under 1 just above the plasmon, is looked for only where the plasmon lies under 5 eV.", "At 633 nm, by axis, ε is 6.9 + 15i across c and 1.5 + 24i along c. Depending on the polarisation, it reflects 44% across c and 55% along c, a contrast of 12 points by the unrounded values.", "Between 0.5 and 5 eV, a small sphere of it in water absorbs with its most prominent peak at 4.04 eV, where its cross-section for each volume is 43 μm² per μm³ and ε is −1.3 + 8.1i for the polarisation that absorbs most. The sphere's plasmon needs ε₁ near −3.5 and a small ε₂.", "From 0.59 eV to 0.84 eV the crystal is hyperbolic: ε₁ is negative for one polarisation and positive for another, and in both larger in size than ε₂. The loss matters least at 0.69 eV, where ε is 26 + 22i across c and −106 + 32i along c. Its lower end is set by the positive ε₁, and just beyond it ε is 18 + 19i across c. Its upper end is set by the positive ε₁, and just beyond it ε is 29 + 29i across c."]}, "run_times": {"this_property": ["r²SCAN single point with independent-particle optics (6 atoms, 972 k-points, 89 bands, k·p interpolation between the k-points): 37 s on 4 vCPUs (AMD EPYC)."]}}